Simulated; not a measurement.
{"formula": "Al8SbAs7", "space_group": "F-43m", "property": "band gap", "method": {"name": "HSE06, without phonons or spin–orbit coupling, but for the values that name the coupling", "program": "dft", "known_error": "In our tests on 150 semiconductors to which it gave 1 to 4 eV, HSE06 missed the measured gap by 0.3 eV on average, and was up to about 1 eV too narrow in ionic ones."}, "notes": ["Whether the gap is direct is left open, since the calculated cell is nearly 8 copies of a smaller one, whose bands it folds together.", "The change that spin–orbit coupling makes to the gap is from HSE06 made self-consistent with it.", "In our tests on 16 gaps under 4 eV, HSE06 with the coupling was 0.2 eV narrower than measured on average, and it can be 1 eV narrower in an ionic crystal."], "values": {"band_gap_eV": 1.65, "gap_type": null, "least_direct_gap_eV": null, "band_gap_with_spin_orbit_eV": 1.51}, "structure": {"cell": {"a": 11.485}, "sites": [["Al", "16e", 0.13, 0.13, 0.13], ["Al", "16e", 0.6246, 0.6246, 0.6246], ["Sb", "4a", 0, 0, 0], ["As", "4b", 0.5, 0.5, 0.5], ["As", "24g", 0.5004, 0.25, 0.25]], "relaxed_in": "r²SCAN", "starting_structure": "an ordered model of a disordered alloy, made by putting other elements into a structure from the Materials Project or the Crystallography Open Database and relaxing it with the learned potential PET-OMat"}, "ground_state": {"method": "r²SCAN", "program": "dft", "energy_above_hull_meV_per_atom": 20, "band_gap_eV": 1.38, "band_gap_with_spin_orbit_eV": 1.26, "magnetic_order": "none"}, "run_times": {"this_property": ["HSE06 single point, 2 runs (16 atoms): 7 s (2×2×2 k-mesh) and 20 s (4×4×4 k-mesh) on 16 vCPUs (AMD EPYC).", "HSE06+SOC single point (16 atoms, 2×2×2 k-mesh): 28 s on 16 vCPUs (AMD EPYC).", "Together these used 15 vCPU-minutes."]}}